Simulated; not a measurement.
{"formula": "Ag2GeP2", "space_group": "I-42d", "property": "electric field gradients and quadrupole couplings", "method": {"name": "r²SCAN", "program": "dft", "known_error": "In our tests on 74 crystals, 83 quadrupole couplings of various elements lay typically 10% from the measured ones, and within 25% four times in five, though small ones can be far off."}, "notes": ["The gradients are for atoms at rest. Vzz is the tensor's principal value of largest size. A coupling is the size of eQVzz/h, for the isotope's tabulated quadrupole moment Q (Stone, IAEA, INDC(NDS)-0833, 2021)."], "caution": "Some of these results are doubtful; see the notes after them.", "values": {"sites": {"Ag": {"Vzz_1e21_V_per_m2": 14.6, "asymmetry": 0.07}, "Ge": {"Vzz_1e21_V_per_m2": 4.93, "asymmetry": 0.0, "Vzz_axis": "along c", "isotope": "73Ge", "quadrupole_coupling_size_MHz": 23.4, "highest_NQR_line_MHz": 3.89}, "P": {"Vzz_1e21_V_per_m2": -4.94, "asymmetry": 0.86}}}, "structure": {"cell": {"a": 6.686, "c": 8.605}, "sites": [["Ag", "8d", 0.4436, 0.25, 0.125], ["Ge", "4a", 0, 0, 0], ["P", "8d", 0.819, 0.25, 0.125]], "relaxed_in": "r²SCAN", "starting_structure": "a guess, made by putting other elements into another crystal's structure, and relaxing or resizing it with learned potentials"}, "ground_state": {"method": "r²SCAN", "program": "dft", "energy_above_hull_meV_per_atom": 36, "magnetic_order": "none"}, "notes_on_the_results": {"notes": ["By Löwdin's projections, Ge's p orbital along the axis of Vzz holds 0.81 electrons, and the two across it 0.83 each on average. These counts move charge from anions to cations, so they compare only between sites with like neighbours, and to about 0.03 electron. In our tests an imbalance of under 0.2 electron followed the gradient poorly.", "At Ag and P, a coarser mesh of k-points may change the gradient by up to a quarter, or by 0.04 × 10²¹ V/m² where it is small.", "Where the asymmetry is near 1, Vzz's sign and axis say little.", "The remaining notes are on the crystal's structure and ground state.", "The ground state's bands, in r²SCAN, touch or overlap only slightly, and that functional can close a real gap."]}, "run_times": {"this_property": ["r²SCAN single point with electric field gradients, 2 runs (10 atoms): 15 s (10×10×10 k-mesh) and 20 s (13×13×13 k-mesh) on 16 vCPUs (AMD EPYC).", "r²SCAN single point (10 atoms, 8×8×8 k-mesh): 31 s on 4 vCPUs (AMD EPYC).", "Together these used 11 vCPU-minutes."]}}